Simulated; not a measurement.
{"formula": "Sc2RhPd", "space_group": "Fm-3m", "property": "relaxed structure and formation energy", "method": {"name": "r²SCAN", "program": "dft", "known_error": "On alloys and other crystals with few anions or none in our tests, it missed measured formation enthalpies by 0.05 eV per atom and volumes by 1.5% on average. Its competing phases and elements may have used any of our builds. Put on one zero, their energies agreed within 0.13 meV per atom in nine of ten, but about one magnetic run in fifty ended in another state."}, "notes": ["A learned potential took the relaxation's first steps, and DFT finished it. No distortion of lower symmetry was looked for, except any that an order of spins or orbitals brings, so the crystal may be unstable against one.", "The hull is built from a list of measured and predicted phases of these elements, in the same method. Most of those were relaxed by a learned potential and then loosely by DFT, which in a few left the potential's cell as it was.", "In our tests the cohesive energies of 22 transition metals missed by 0.4 eV per atom on average, and a compound carries its elements' errors in proportion.", "The states at the Fermi level are averaged over about 0.1 eV.", "The formation energy is relative to hcp Sc (ferromagnetic in r²SCAN, unlike the real metal; the moments lower that metal by about 40 meV per Sc atom), fcc Rh and fcc Pd (ferromagnetic in r²SCAN, unlike the real metal; the moments lower that metal by about 10 meV per Pd atom).", "The relaxed crystal is itself among the listed phases, one from the Materials Project."], "caution": "Some of these results are doubtful; see the notes after them.", "structure": {"cell": {"a": 6.504}, "sites": [["Sc", "8c", 0.25, 0.25, 0.25], ["Rh", "4a", 0, 0, 0], ["Pd", "4b", 0.5, 0.5, 0.5]], "relaxed_in": "r²SCAN", "before_relaxation": {"source": "a calculated one from the Alexandria database", "space_group": "Fm-3m", "cell": {"a": 6.54}, "sites": [["Sc", "8c", 0.25, 0.25, 0.25], ["Rh", "4a", 0, 0, 0], ["Pd", "4b", 0.5, 0.5, 0.5]]}}, "values": {"formation_energy_eV_per_atom": -0.975, "energy_above_hull_meV_per_atom": 16, "cohesive_energy_eV_per_atom": 5.37, "band_gap_eV": 0.0, "states_at_fermi_level_per_eV_per_atom": 0.53, "unenhanced_sommerfeld_coefficient_mJ_per_K2_per_mol_of_atoms": 1.25, "density_g_per_cm3": 7.22, "volume_Å3_per_atom": 17.2, "magnetic_order": "none", "dimensions_of_bonding": 3, "is_polar": false, "nearest_neighbours_Å": {"Sc–Pd": 2.82, "Sc–Rh": 2.82}, "neighbours": {"Sc": "4 Pd at 2.82 Å, 4 Rh at 2.82 Å and 6 Sc at 3.25 Å", "Rh": "8 Sc at 2.82 Å and 6 Pd at 3.25 Å", "Pd": "8 Sc at 2.82 Å and 6 Rh at 3.25 Å"}, "lowest_mixture_of_other_formulas": [{"formula": "ScRh", "space_group": "Pm-3m", "share_of_atoms": 0.5, "formation_energy_eV_per_atom": -1.075, "structure_is_from": "the Materials Project"}, {"formula": "ScPd", "space_group": "Pm-3m", "share_of_atoms": 0.5, "formation_energy_eV_per_atom": -0.908, "structure_is_from": "the Materials Project"}], "energy_above_that_mixture_meV_per_atom": 16}, "notes_on_the_results": {"notes": ["Another structure of this formula, one from OQMD in space group P4/mmm, lies 9 meV per atom below the crystal. That structure has a formation energy of −0.984 eV per atom and 17.2 Å³ per atom, and is listed with 4 atoms in its primitive cell. On its own mesh of k-points, that structure's gap is zero in r²SCAN.", "No lower state came from starting with parallel or opposed spins."]}, "run_times": {"relaxation_and_ground_state": ["The learned potential PET-MAD, first guess at the structure, which DFT may not use (4 atoms): 8 s on 4 vCPUs (AMD EPYC).", "r²SCAN single point, 7 runs: from 5 s (4 atoms, 5×5×5 k-mesh, spin-polarised) to 12 s (8 atoms, 256 k-points, spin-polarised, light settings) on 4 vCPUs (AMD EPYC), summing to 52 s.", "r²SCAN relaxation, 2 runs (4 atoms, 4 steps): 7 s (8×8×8 k-mesh) and 15 s (15×15×15 k-mesh) on 4 vCPUs (AMD EPYC).", "r²SCAN single point with band energies (4 atoms, 9×9×9 k-mesh, bands at 108 k-points): 7 s on 4 vCPUs (AMD EPYC).", "Together these used 5.9 vCPU-minutes."]}}